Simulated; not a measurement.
{"formula": "CsP4N7", "space_group": "Pnma", "property": "refractive index and optical absorption", "method": {"name": "r²SCAN by independent particles, moved to HSE06's gap, without excitons, local fields, phonons or spin–orbit coupling", "program": "dft", "known_error": "In our tests on 54 crystals with direct gaps over 1.2 eV, it missed the refractive index measured below the gap by 3% on average, while Abbe numbers were about a quarter too high, and absorption near the edge was often only half the measured."}, "notes": ["Coordinates of k are in the reciprocal axes of the conventional cell.", "The remaining notes are on the crystal's structure and ground state.", "The gap in r²SCAN is typically 20 to 30% too narrow, by our tests."], "caution": "The crystal's structure or ground state is in some doubt; see the notes after the results.", "structure": {"cell": {"a": 10.003, "b": 12.46, "c": 4.727}, "sites": [["Cs", "4c", 0.144, 0.25, 0.2222], ["P", "8d", 0.0886, 0.6292, 0.2169], ["P", "8d", 0.1573, 0.5005, 0.7252], ["N", "4c", 0.3791, 0.25, 0.7954], ["N", "8d", 0.0577, 0.0958, 0.6806], ["N", "8d", 0.117, 0.605, 0.8908], ["N", "8d", 0.2019, 0.5456, 0.3915]], "relaxed_in": "r²SCAN", "starting_structure": "a calculated one from the Materials Project"}, "values": {"refractive_index_at_long_wavelengths": 1.99, "electronic_permittivity": 3.95, "refractive_index_at_589_nm": 2.02, "refractive_index_at_589_nm_by_polarisation": {"along a": 2.01, "along b": 2.04, "along c": 2.0}, "birefringence_at_long_wavelengths": 0.039, "birefringence_at_589_nm": 0.042, "abbe_number": 46, "onset_of_direct_absorption_at_1_per_μm_eV": 5.41, "onset_above_band_gap_eV": 0.19, "onset_of_direct_absorption_at_10_per_μm_eV": 6.22, "direct_absorption_at_589_nm_per_μm": 0, "efficiency_of_an_ideal_solar_cell_0.5_μm_thick_by_direct_absorption_percent": 0.0}, "ground_state": {"method": "r²SCAN", "program": "dft", "energy_above_hull_meV_per_atom": 0, "magnetic_order": "none"}, "notes_on_the_results": {"notes": ["Every transition is moved up by 0.89 eV, which makes the least direct gap 5.26 eV, as in HSE06. The band gap in HSE06 is 5.22 eV, and without phonons nothing is absorbed between the two.", "The transition across r²SCAN's least direct gap, at a point near k = (0, 0, 0.36), is weak: its Kane energy 2|p|²/m is 0.03 eV, as a mean over polarisations (0.08 along a, 0.00 along b and 0.00 along c). That is summed over the 2 transitions within about 0.03 eV of the lowest. The first transition at that point whose mean Kane energy is 1 eV or more lies 1.34 eV higher.", "Some polarisation reaches 1 per μm at 5.38 eV, and at 5.79 eV all of them do, a spread of 0.41 eV. By axis, it is first reached at 5.53 eV along a, 5.38 eV along b and 5.79 eV along c.", "Up to 12 eV, the mean ε₂, smoothed, has a peak of 4.9 at 9.8 eV.", "The onsets share the error of HSE06's gap. In our tests on crystals other than halides to which it gave 4 to 6 eV, HSE06 missed 14 measured band gaps by 0.4 eV on average, nearly always too narrow, and 28 edges of absorption by as much, either way.", "The remaining notes are on the crystal's structure and ground state.", "Learned potentials relaxed some other structures of this formula and put them higher, and DFT didn't calculate them, so one may still be lower."]}, "run_times": {"this_property": ["HSE06 single point with band energies (48 atoms, 8 k-points, bands at 3 k-points): 6.3 min on 16 vCPUs (Intel Xeon).", "r²SCAN single point with independent-particle optics, 2 runs (48 atoms, 36 k-points): 23 s (1 k-point for the optics, 78 empty bands) and 6.8 min (132 empty bands) on 16 vCPUs.", "Together these used 3.6 vCPU-hours."]}}